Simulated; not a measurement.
{"formula": "Hf6ZnIn2", "space_group": "P-62m", "property": "optical response and colour of a metal", "method": {"name": "r²SCAN", "program": "dft", "known_error": "In our tests on 21 metals, its reflectance near 633 nm missed the measured one by 4 percentage points in the median, but by 19 to 28 in copper, TiN and AuAl₂, and in an earlier test by 38 in VN."}, "notes": ["The spectrum is that of independent particles, without local fields or spin–orbit coupling. The free electrons' damping isn't calculated, but taken as 0.1 eV. The transitions between bands are smeared by 0.1 eV, and their lifetimes, which would smooth peaks and dips, are left out.", "A reflectance is a flat surface's at normal incidence, and the colour is that of its mirror reflection in daylight. They and ε are means over polarisations. The film is free-standing and has that mean ε, and the sunlight is AM1.5G. The sphere is far smaller than the wavelength, and a value for a range is a mean over photon energy.", "The lowest plasmon is taken as the first energy at which ε₁ rises through zero with an ε₂ under 2, or under 5 if that zero is sharp. The strongest peak of energy loss can lie far higher. Over 8 eV ε₁ often grazes zero, so the plasmon can be many eV wide, and another zero could have counted. Its energy hasn't been tested against measurement."], "caution": "Some of these results are doubtful; see the notes after them.", "structure": {"cell": {"a": 8.002, "c": 3.446}, "sites": [["Hf", "3f", 0.3867, 0, 0], ["Hf", "3g", 0.7402, 0, 0.5], ["Zn", "1a", 0, 0, 0], ["In", "2d", "1/3", "2/3", 0.5]], "relaxed_in": "r²SCAN", "starting_structure": "a calculated one from the Alexandria database"}, "values": {"unscreened_plasma_energy_of_free_electrons_eV": 3.86, "least_unscreened_plasma_energy_over_polarisations_eV": 1.7, "polarisation_of_plasmon_and_onset": "along c", "lowest_plasmon_eV": 15.53, "interband_onset_eV": null, "reflectance_percent": {"450 nm": 43, "550 nm": 56, "633 nm": 58, "650 nm": 58}, "permittivity_at_633_nm": {"ε1": -2.3, "ε2": 24}, "interband_ε2": {"0.5 eV": 36, "0.75 eV": 24, "1 eV": 21, "1.25 eV": 21, "1.5 eV": 19, "2 eV": 22, "3 eV": 11, "5 eV": 8.5}, "plasmonic_quality_−ε1/ε2_at_633_nm": 0.1, "colour_CIELAB": {"L*": 79, "a*": -4, "b*": 12, "C*": 12}, "sunlight_absorbed_by_an_opaque_piece_percent": 45, "daylight_through_a_10_nm_film_percent": 25, "width_of_hyperbolic_range_eV": 0.0, "absorption_of_a_small_sphere_in_water_um2_per_um3": {"400 to 700 nm": 19, "700 to 1350 nm": 5.6}, "mean_interband_ε2_from_800_to_2500_nm": 23}, "ground_state": {"method": "r²SCAN", "program": "dft", "energy_above_hull_meV_per_atom": 40, "magnetic_order": "none"}, "notes_on_the_results": {"notes": ["The free electrons' plasma energy is 3.86 eV (1.7 across c and 6.2 along c). The plasmon is given for light polarised along c, where the crystal conducts best. That polarisation's ε₁ first rises through zero at 1.76 eV, but with an ε₂ of 15 that is too damped to count as a plasmon. The lowest zero that is sharp, or has little loss, is the plasmon at 15.53 eV.", "Up to 8 eV, the mean ε₂ of the transitions between bands has local peaks of 28 at 1.8 eV, 8.5 at 6.6 eV and 8.3 at 7.4 eV. For light polarised along c, the ε₂ of the transitions between bands is already over 1 at 0.3 eV, the lowest energy that is looked at, so no onset is given. A clear window, in which it stays under 1 just above the plasmon, is looked for only where the plasmon lies under 5 eV.", "Between 0.5 and 5 eV, a small sphere of it in water absorbs with its most prominent peak at 2.57 eV, where its cross-section for each volume is 28 μm² per μm³ and ε is −3.4 + 6.1i for the polarisation that absorbs most. By 5 eV that cross-section has risen further, to 54. The sphere's plasmon needs ε₁ near −3.5 and a small ε₂.", "From 0.53 eV to 1.76 eV, ε₁ is negative for one polarisation and positive for another, and that is the widest of several such stretches. But to count as hyperbolic it has to be larger in size than ε₂ in both, and no such range is 0.05 eV wide. Within that stretch it comes nearest at 1.54 eV, where ε is 10 + 20i across c and −7.0 + 14i along c.", "Its free electrons move almost only along one direction. Such a metal often opens a gap by a Peierls distortion, which needs a larger cell or less symmetry than the relaxation allows."]}, "run_times": {"this_property": ["r²SCAN single point with independent-particle optics (9 atoms, 468 k-points, 185 bands, k·p interpolation between the k-points): 6.2 min on 4 vCPUs (Intel Xeon)."]}}